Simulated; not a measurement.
{"what": "The passage of one Ni atom through monolayer 1H-WSe₂ with no defect, at 4% biaxial tension.", "series": ["Metals through monolayer 1H-WSe₂ with no defect, at 4% biaxial tension (the metal changes)", "Ni through monolayer 1H-WSe₂ with no defect, under biaxial tension (the strain changes)"], "method": "Plane-wave PAW DFT in our DFT code, with a smooth cutoff about 480 eV, Gaussian smearing of 0.01 eV, a dipole correction and a search for lower electronic states at each minimum and top. Structures, and every value that names no other method, are from r²SCAN+rVV10 on Γ alone, at its own lattice constant. The values of HSE06+rVV10, rev-vdW-DF2, RPBE are single points at those structures, and not their own minima or saddles. HSE06's rVV10 has our DFT code's own fitted damping. RPBE has no dispersion. Each value under energies includes the change that r²SCAN+rVV10 gave on a Γ-centred 3×3 k-mesh. The periodic cell is neutral, with one guest, and the sheet free-standing, with no substrate, metal film or field. Energies are static, with no zero-point or thermal terms, and with collinear spin and no spin–orbit coupling.", "search": "The learned potential PET-MAD-S 1.6 proposed the structures: it dropped the atom on up to ten spots of each face (or of one, where they're alike) and put it at 16 random places in the sheet, all within 2.6 Å of the cell's middle, and relaxed 9 ways through, of which 2 had their minima relaxed in DFT. The minima and tops given here were then relaxed in r²SCAN+rVV10, with every atom free and the cell fixed, the tops by a climbing elastic band. The atom was also dropped on any of the usual sites that those lacked in r²SCAN+rVV10 itself. The path is the lowest over all those hops, which may be joined through copies by symmetry. Hops that looked far lower than the highest weren't climbed. No path was tried on which the atom stays behind in place of one of the sheet's, so a lower route may exist.", "lab_check": "The barriers are unchecked, as we found no measured one for a metal's passage through a known opening. Against related measurements, mostly on supported sheets or bulk crystals, r²SCAN+rVV10 missed two of our marks. Taking a top under the free atom's energy plus 0.3 eV as passable, it gave 4 of 5 reported outcomes (3 of them inferred with DFT's help), but not the only one that was blocked, Au at bilayer silica. For K on graphene it gave a binding 46% (0.46 eV) stronger, and a height just over 7% lower, than those on graphite, against marks of 25% and 7%. It met our marks on 6 bond lengths in graphene's holes (1.2% off on average; 4 are EXAFS fits of N-doped carbon powders) and on adatoms' sites and magnetism (5 of 6 right, but not Co's site).", "known_errors": "The search can miss a lower path or minimum. A second one, with other random starts and twice the effort, moved 5 of 58 random cases' barriers by over 0.1 eV: one down by 0.4 eV (53%), and four up by 8 to 14%. Another learned potential led DFT to a barrier over 0.1 eV lower in 2 of 27 (by 4 to 5%), and to such a deeper minimum in 1 of 28 (by 7% of its binding). Cells about twice as large moved 10 barriers by 0.05 eV on average (1.5% of their mean, but 45% of the smallest), and their binding energies by up to 7%, though the cases that depend most on the k-mesh weren't among them. In 4 cases VASP, on the same structures, differed by up to 0.02 eV in the barrier (at most 8%) and up to 0.13 eV in the binding energy (29% of that one).", "definitions": "A minimum counts if the guest has pulled none of the sheet's atoms from its place, or else only where no other was found. A landing is the lowest such one that an atom dropped from that side relaxed into, which can lie within the sheet, or at which the proposed paths stopped at over 2.2 Å from the middle on that side, if the way from there has the same top. A barrier is the path's top over that landing, so it leaves out the energy to get away again afterwards. The binding energy is the free atom's and the empty sheet's, less that of the deepest minimum that counts, which needn't lie on the path. A height is over the sheet's middle plane, as that lies about the atom. The solid metal is fcc Ni.", "empty_sheet": {"cell": "W27Se54", "unstrained_lattice_constant_A": 3.299, "faces_are_alike": true, "widest_straight_channel_radius_to_the_nuclei_A": 1.98, "cell_moment_muB": {"r²SCAN+rVV10": 0.0, "HSE06+rVV10": 0.0, "rev-vdW-DF2": 0.0, "RPBE": 0.0}, "highest_filled_and_lowest_empty_level_from_the_upper_vacuum_eV": {"r²SCAN+rVV10": [-5.41, -4.29], "HSE06+rVV10": [-5.66, -4.18]}}, "free_atom_moment_muB": {"r²SCAN+rVV10": 2.0, "HSE06+rVV10": 2.0, "rev-vdW-DF2": 2.0, "RPBE": 2.0}, "energies": {"barrier_from_above_eV": {"r²SCAN+rVV10": 0.95, "HSE06+rVV10": 0.91, "rev-vdW-DF2": 0.89, "RPBE": 0.91}, "binding_energy_eV": {"r²SCAN+rVV10": 3.42, "HSE06+rVV10": 2.57, "rev-vdW-DF2": 3.46, "RPBE": 2.49}, "top_over_the_free_atom_eV": {"r²SCAN+rVV10": -2.47, "HSE06+rVV10": -1.66, "rev-vdW-DF2": -2.57, "RPBE": -1.58}, "deepest_minimum_over_the_solid_metal_eV": {"r²SCAN+rVV10": 1.43}, "top_over_the_solid_metal_eV": {"r²SCAN+rVV10": 2.38}}, "agreement": {"barrier_from_above": "The 4 functionals span 0.06 eV (6% of r²SCAN+rVV10's value), and agree on the sign.", "binding_energy": "The 4 functionals span 0.97 eV (28% of r²SCAN+rVV10's value), and agree on the sign.", "top_over_the_free_atom": "The 4 functionals span 0.99 eV (40% of r²SCAN+rVV10's value), and agree on the sign."}, "rates": {"about": "log₁₀ of the passages a second of an atom at the upper landing, by Arrhenius's law with an assumed, and not calculated, attempt frequency of 10¹³ per second. It leaves out getting away on the far side, and the atom's leaving by easier ways.", "at_100_C": {"r²SCAN+rVV10": 0.2, "HSE06+rVV10": 0.7, "rev-vdW-DF2": 1.0, "RPBE": 0.7, "spread_in_decades": 0.8}, "at_400_C": {"r²SCAN+rVV10": 5.9, "HSE06+rVV10": 6.2, "rev-vdW-DF2": 6.3, "RPBE": 6.2, "spread_in_decades": 0.4}}, "landing_from_above": {"height_A": 0.81, "nearest_neighbours_A": {"Se": [2.31, 2.31, 2.31], "W": [2.34, 2.34, 2.34]}, "guest_hirshfeld_moment_muB": 0.0, "guest_bader_charge_e": -0.08, "largest_move_of_a_sheet_atom_A": 0.24, "cell_moment_muB": {"r²SCAN+rVV10": 0.0, "HSE06+rVV10": 0.0, "rev-vdW-DF2": 0.0, "RPBE": 0.0}, "highest_filled_and_lowest_empty_level_from_the_upper_vacuum_eV": {"r²SCAN+rVV10": [-5.4, -4.28], "HSE06+rVV10": [-5.65, -4.17]}}, "top_of_the_path": {"height_A": -0.0, "nearest_neighbours_A": {"W": [2.3, 2.3, 2.3], "Se": [2.57, 2.57, 2.57, 2.57, 2.57, 2.57]}, "guest_hirshfeld_moment_muB": 0.0, "guest_bader_charge_e": -0.01, "largest_move_of_a_sheet_atom_A": 0.32, "cell_moment_muB": {"r²SCAN+rVV10": 0.0, "HSE06+rVV10": 0.0, "rev-vdW-DF2": 0.0, "RPBE": 0.0}, "highest_filled_and_lowest_empty_level_from_the_upper_vacuum_eV": {"r²SCAN+rVV10": [-5.0, -4.37], "HSE06+rVV10": [-5.28, -4.26]}, "energy_of_bending_the_sheet_alone_eV": 1.73}, "path": {"about": "From above to below, in r²SCAN+rVV10, without the finer mesh. Energies count from the landing from above, and the images' include the smearing's entropy.", "steps": [{"minimum_eV": 0.0, "height_A": 0.81, "nearest_neighbours_A": {"Se": [2.31, 2.31, 2.31], "W": [2.34, 2.34, 2.34]}}, {"hop": "climbed", "top_eV": 1.0, "images_height_A": [0.81, 0.62, -0.0, -0.61, -0.81], "images_eV": [0.0, 0.15, 1.0, 0.16, 0.0], "images_cell_moment_muB": [0, 0, 0, 0, 0]}, {"minimum_eV": 0.0, "height_A": -0.81, "nearest_neighbours_A": {"Se": [2.31, 2.31, 2.31], "W": [2.34, 2.34, 2.34]}}], "higher_paths_tops_eV": [2.02]}, "structures": {"about": "Cartesian positions in Å, from r²SCAN+rVV10, of the guest and of 24 of the sheet's atoms about its way.", "cell": [[15.44, 8.914, 0.0], [-15.44, 8.914, 0.0], [0.0, 0.0, 17.0]], "empty": ["W 3.43 1.98 0.00", "W 0.00 1.98 0.00", "Se 1.72 0.99 1.62", "Se 1.72 0.99 -1.62", "W -1.72 4.95 0.00", "Se 0.00 3.96 1.62", "Se 0.00 3.96 -1.62", "W 1.72 4.95 0.00", "W -3.43 -3.96 0.00", "Se -1.72 -4.95 1.62", "Se -1.72 -4.95 -1.62", "W 0.00 -3.96 0.00", "W -1.72 -0.99 0.00", "Se 0.00 -1.98 1.62", "Se 0.00 -1.98 -1.62", "W 3.43 -3.96 0.00", "W 1.72 -0.99 0.00", "Se 3.43 -1.98 1.62", "Se 3.43 -1.98 -1.62", "Se -3.43 -1.98 1.62", "Se -3.43 -1.98 -1.62", "W -3.43 1.98 0.00", "Se -1.72 0.99 1.62", "Se -1.72 0.99 -1.62"], "landing_from_above": ["Ni 0.00 0.00 0.92", "W 3.48 2.01 0.02", "W 0.00 2.19 0.10", "Se 1.87 1.08 1.77", "Se 1.71 0.99 -1.48", "W -1.71 4.98 -0.01", "Se 0.00 4.12 1.69", "Se 0.00 4.02 -1.65", "W 1.71 4.98 -0.01", "W -3.46 -3.97 -0.01", "Se -1.74 -4.99 1.62", "Se -1.72 -4.95 -1.62", "W 0.00 -4.02 0.02", "W -1.90 -1.10 0.10", "Se 0.00 -2.15 1.77", "Se 0.00 -1.97 -1.48", "W 3.46 -3.97 -0.01", "W 1.90 -1.10 0.10", "Se 3.57 -2.06 1.69", "Se 3.48 -2.01 -1.65", "Se -3.57 -2.06 1.69", "Se -3.48 -2.01 -1.65", "W -3.48 2.01 0.02", "Se -1.87 1.08 1.77", "Se -1.71 0.99 -1.48"], "top_of_the_path": ["Ni 0.00 0.00 0.00", "W 3.47 2.00 0.00", "W 0.00 2.30 0.00", "Se 1.75 1.01 1.59", "Se 1.75 1.01 -1.59", "W -1.70 5.01 0.00", "Se 0.00 4.13 1.69", "Se 0.00 4.13 -1.69", "W 1.70 5.01 0.00", "W -3.49 -3.98 0.00", "Se -1.73 -4.96 1.62", "Se -1.73 -4.96 -1.62", "W 0.00 -4.01 0.00", "W -1.99 -1.15 0.00", "Se 0.00 -2.02 1.59", "Se 0.00 -2.02 -1.59", "W 3.49 -3.98 0.00", "W 1.99 -1.15 0.00", "Se 3.58 -2.06 1.69", "Se 3.58 -2.06 -1.69", "Se -3.58 -2.06 1.69", "Se -3.58 -2.06 -1.69", "W -3.47 2.00 0.00", "Se -1.75 1.01 1.59", "Se -1.75 1.01 -1.59"]}, "run_times": ["relaxation with r²SCAN+rVV10 in our DFT code (3 atoms): 8 s on 8 vCPUs (AMD EPYC).", "starting structures, relaxed by the learned potential PET-MAD-S 1.6 (81 atoms): 47 s on 4 vCPUs (AMD EPYC).", "r²SCAN+rVV10 relaxations in our DFT code, with searches for lower electronic states, 8 runs (81 to 82 atoms): 143 to 2,376 s each on 16 vCPUs (AMD EPYC, Intel Xeon).", "a search for resting places and paths, by the learned potential PET-MAD-S 1.6 (82 atoms): 662 s on 8 vCPUs (AMD EPYC).", "r²SCAN+rVV10 climbing elastic band in our DFT code, with a search for lower electronic states at its top, 3 runs (82 atoms): 419 to 2,235 s each on 16 vCPUs (AMD EPYC, Intel Xeon).", "single points in our DFT code, with searches for lower electronic states, by r²SCAN+rVV10, rev-vdW-DF2, RPBE, 4 runs (1 to 82 atoms): 107 to 1,236 s each on 16 vCPUs (AMD EPYC, Intel Xeon).", "HSE06+rVV10 single point in our DFT code, started from r²SCAN+rVV10's, with searches for lower electronic states, 2 runs (82 atoms): 3,055 to 3,328 s each on 16 vCPUs (Intel Xeon).", "single points in our DFT code, with searches for lower electronic states, by r²SCAN+rVV10 (81 atoms): 837 s on 16 vCPUs (Intel Xeon).", "HSE06+rVV10 single point in our DFT code, started from r²SCAN+rVV10's, with searches for lower electronic states (1 atoms): 30 s on one H200.", "HSE06+rVV10 single point in our DFT code, started from r²SCAN+rVV10's, with searches for lower electronic states (81 atoms): 48 s on one H100.", "r²SCAN+rVV10 relaxation of the solid metal in our DFT code (1 atoms): 8 s on 8 vCPUs (AMD EPYC)."]}